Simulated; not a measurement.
{"material": "amorphous SiO₂/largely crystalline HfO₂ with an oxide layer of 50% Ga and 50% Sn, at 3.6×10¹⁴ cations/cm²", "family": "thinner and thicker dipole layers between amorphous silica and largely crystalline hafnia", "design": {"dopant": "Sn", "codopant": "Ga", "share": 50, "cations": 4}, "added_cations_1e14_per_cm2": {"Ga": 1.81, "Sn": 1.81}, "method": "Learned potentials made this structure. NEP89 quenched the two films, and PET-MAD relaxed them, and then, with every mass set to 25 u, melted the middle of the stack at 5000 K, held it at 3200 K for 4.5 ps, cooled it to 1400 K in 9 ps and then to 100 K, and relaxed it. r²SCAN at 500 eV (PAW, Γ point, dipole correction) then relaxed it for up to 12 steps, towards 0.12 eV/Å. Atoms tagged 0 stayed where the potentials put them, and those tagged 2 moved as one body. The undoped stacks' and crystalline oxides' values were calculated beforehand in the DFT code, with the same PAW files. A threshold shift is the vacuum step of a blank, which is the same stack with a layer of HfO₂, less this stack's. The blank's layer has as many cations as this one. What HSE06 adds to the blank is taken from a blank with eight. No cell was tested for whether bonds still join the silica to the hafnia.", "check_against_measurements": "At this dose the method failed its check. With La, Al and Y, mean shifts from the blank were 0.165 V off, where predicting no shift gives 0.166, though the three came out in the measured order. From the stack with no layer, which wasn't the check's zero, they were 0.05 V off. The measured values were interpolated or scaled from other doses, and the other elements and quantities are unchecked at this one. No measured shift was compared for Ga. No measured shift was compared for Sn.", "limits": "There is no silicon channel, gate metal or fixed charge, and the layer was put at the interface by hand. The potentials have no explicit long-range electrostatics. PET-MAD's energies favour large dipoles more than r²SCAN's do, so it probably exaggerates differences between layers. The slab's free faces can set its gap. The melt's height is fixed by an assumed volume for each oxide, which the added thickness mostly repeats.", "note": "This is one small glass. Its step scatters from glass to glass by 0.6 to 1.2 V, depending on the layer, so only the mean of many is a prediction. A state's shares are as the DFT code divides it among the atoms, and another division would give other shares.", "zero_of_the_shifts": "The blank only adds HfO₂ to HfO₂, which should shift nothing, yet its vacuum step lies 0.21 ± 0.05 V from that of the stack with no layer, for an unknown cause. So the zero of these shifts is unsure by about that much, and those from the blank were mostly more negative than the measured ones.", "threshold_shift_of_all_cells_V": {"mean": 0.028, "standard_error": 0.079, "cells": 119, "mean_from_the_stack_with_no_layer": 0.277}, "r2SCAN": {"vacuum_step_hafnia_less_silica_eV": -1.3, "slab_gap_eV": 3.899, "highest_filled_state_shares": {"O": 0.94, "Si": 0.0, "Hf": 0.06, "Ga": 0.0, "Sn": 0.0}, "lowest_empty_state_shares": {"O": 0.59, "Si": 0.06, "Hf": 0.04, "Ga": 0.02, "Sn": 0.28}, "threshold_shift_V": -0.36, "largest_force_left_eV_per_angstrom": 0.108, "dopants": {"Ga": {"effective_coordination_number": 4.39, "oxygen_bond_angstrom": 1.873, "share_of_its_oxygens_on_Si": 0.22, "share_of_its_oxygens_on_Hf": 0.78}, "Sn": {"effective_coordination_number": 4.35, "oxygen_bond_angstrom": 1.988, "share_of_its_oxygens_on_Si": 0.8, "share_of_its_oxygens_on_Hf": 0.6}}, "Si_O_Si_bridges": 41, "oxygens_on_one_Si": 14, "O_O_bonds": 0}, "structure_from_the_learned_potentials": {"cell_angstrom": [10.5, 10.5, 28.0], "elements": "O Si O O O O Si O O O Si O O O Si O O Si O Si O Si O O O Si O Si Si O Si Si O O O O Si O O O O O Si O O O O O Si Si Si Si O O O O O O O O Si O O Si Si Si O O Si O Si O O Hf O Hf Hf Hf Hf O Hf O Hf Hf O O Hf O Hf O Hf O Hf O O Hf O O O Hf O Hf O O O O O O O O O O Hf O O O O O O O O O O O Hf Hf Hf O Hf O O Hf O O O O Hf O Hf O Hf O O O O O Ga O O O O Ga O Sn Sn", "tags": "01010000100110100100010101110100001000111101111011010101101111101001001111221122122112121211222211111221222112212122211112221221111212111222212111111111111", "positions_angstrom": [[2.121, 7.28, 5.315], [6.813, 8.567, 9.948], [10.264, 1.556, 8.05], [3.391, 4.597, 14.845], [2.691, 8.242, 7.805], [8.355, 8.876, 6.87], [4.831, 10.38, 6.199], [0.05, 10.174, 6.09], [8.387, 8.642, 10.388], [6.27, 8.581, 8.438], [0.687, 0.964, 6.827], [4.355, 10.312, 12.504], [1.507, 2.42, 9.859], [10.127, 7.461, 5.686], [3.061, 9.516, 13.021], [0.096, 8.623, 8.102], [5.405, 4.219, 6.465], [4.576, 5.3, 10.122], [1.073, 3.748, 7.655], [0.381, 2.865, 8.81], [3.674, 9.359, 5.621], [9.273, 3.953, 11.274], [3.021, 3.514, 5.792], [6.406, 7.151, 10.607], [0.8, 4.905, 5.331], [2.615, 1.823, 13.507], [2.402, 4.656, 17.209], [3.932, 3.19, 15.542], [0.868, 6.426, 5.899], [2.835, 2.626, 12.092], [1.425, 3.586, 6.08], [3.498, 0.993, 8.422], [4.831, 1.484, 5.725], [4.603, 10.494, 7.792], [8.783, 2.548, 11.89], [6.742, 6.724, 6.708], [9.913, 8.779, 6.64], [4.023, 2.496, 8.024], [3.597, 1.145, 10.032], [2.132, 5.924, 12.236], [6.708, 1.125, 12.565], [8.062, 4.938, 10.839], [6.857, 8.356, 6.952], [3.605, 4.007, 10.097], [2.502, 8.519, 11.903], [9.895, 3.689, 9.786], [5.56, 5.003, 11.403], [1.055, 6.288, 7.518], [2.404, 7.074, 11.164], [6.93, 5.88, 11.472], [1.317, 7.613, 8.408], [2.372, 8.54, 15.639], [0.813, 2.128, 5.677], [2.848, 9.529, 16.874], [2.126, 0.716, 7.569], [9.097, 10.489, 12.521], [1.38, 2.702, 14.101], [6.137, 9.443, 5.956], [8.573, 1.662, 14.448], [1.298, 7.278, 9.987], [5.907, 10.294, 12.177], [10.127, 4.704, 12.489], [3.745, 6.664, 10.372], [5.452, 5.758, 7.079], [8.321, 1.358, 12.889], [3.242, 7.932, 6.287], [4.287, 6.706, 6.472], [6.089, 9.845, 10.64], [4.372, 2.923, 6.481], [5.309, 5.519, 8.685], [2.958, 2.593, 10.496], [7.628, 6.52, 12.801], [0.886, 1.978, 18.591], [9.212, 5.822, 14.178], [2.534, 3.344, 20.664], [4.285, 4.758, 21.15], [5.883, 8.838, 15.189], [0.644, 5.667, 16.968], [4.284, 10.005, 21.163], [6.039, 5.87, 20.869], [5.99, 8.063, 18.7], [9.533, 3.34, 20.668], [0.784, 4.755, 21.15], [2.399, 8.46, 18.612], [5.386, 7.077, 16.068], [2.534, 0.618, 20.867], [9.514, 8.298, 18.648], [4.283, 8.631, 22.635], [2.487, 3.07, 18.525], [7.78, 3.382, 22.622], [4.425, 0.469, 17.358], [7.738, 3.928, 18.911], [9.535, 2.089, 22.251], [2.534, 8.592, 20.68], [4.281, 3.386, 22.62], [0.785, 10.003, 21.163], [4.963, 0.004, 15.427], [7.829, 9.361, 15.39], [0.947, 8.913, 15.117], [4.125, 5.777, 16.972], [3.188, 2.17, 16.617], [7.786, 4.756, 21.153], [0.784, 6.19, 22.68], [7.766, 7.244, 18.611], [4.285, 0.947, 22.68], [6.031, 3.345, 20.665], [6.032, 8.593, 20.68], [8.791, 1.872, 17.147], [4.192, 1.952, 18.875], [0.785, 0.946, 22.681], [0.787, 3.384, 22.62], [0.712, 7.172, 18.369], [2.535, 7.337, 22.259], [9.587, 7.848, 13.686], [7.79, 6.189, 22.683], [9.534, 0.612, 20.872], [6.036, 0.618, 20.869], [2.464, 7.086, 16.418], [4.019, 2.186, 14.255], [4.426, 4.598, 18.896], [0.644, 4.567, 19.004], [9.536, 5.868, 20.865], [9.532, 8.589, 20.678], [4.284, 6.191, 22.679], [5.879, 3.192, 18.512], [7.783, 10.003, 21.165], [6.035, 2.094, 22.25], [8.064, 4.443, 14.862], [9.727, 3.089, 18.574], [0.826, 9.578, 19.133], [6.246, 1.46, 17.481], [2.535, 2.094, 22.249], [4.198, 9.704, 19.043], [2.533, 5.87, 20.864], [6.052, 9.387, 17.255], [3.437, 8.607, 14.36], [7.837, 0.103, 17.133], [7.785, 0.944, 22.685], [9.536, 7.336, 22.259], [0.785, 8.631, 22.635], [6.036, 7.339, 22.26], [4.184, 7.132, 18.524], [7.78, 8.63, 22.636], [7.903, 9.878, 19.031], [6.505, 9.032, 13.082], [10.006, 4.012, 16.765], [9.667, 8.593, 15.453], [0.632, 5.493, 14.838], [9.6, 9.516, 17.098], [9.511, 6.822, 16.121], [5.125, 3.887, 16.496], [8.838, 3.003, 15.629], [2.127, 0.289, 13.389], [1.752, 4.571, 13.553], [8.438, 8.645, 12.372]]}, "structure_after_r2SCAN": {"cell_angstrom": [10.5, 10.5, 28.0], "elements": "O Si O O O O Si O O O Si O O O Si O O Si O Si O Si O O O Si O Si Si O Si Si O O O O Si O O O O O Si O O O O O Si Si Si Si O O O O O O O O Si O O Si Si Si O O Si O Si O O Hf O Hf Hf Hf Hf O Hf O Hf Hf O O Hf O Hf O Hf O Hf O O Hf O O O Hf O Hf O O O O O O O O O O Hf O O O O O O O O O O O Hf Hf Hf O Hf O O Hf O O O O Hf O Hf O Hf O O O O O Ga O O O O Ga O Sn Sn", "tags": "01010000100110100100010101110100001000111101111011010101101111101001001111221122122112121211222211111221222112212122211112221221111212111222212111111111111", "positions_angstrom": [[2.121, 7.28, 5.315], [6.754, 8.605, 9.956], [10.264, 1.556, 8.05], [3.222, 4.603, 14.842], [2.691, 8.242, 7.805], [8.355, 8.876, 6.87], [4.831, 10.38, 6.199], [0.05, 10.174, 6.09], [8.318, 8.695, 10.414], [6.27, 8.581, 8.438], [0.687, 0.964, 6.827], [4.237, 10.36, 12.504], [1.494, 2.41, 9.857], [10.127, 7.461, 5.686], [2.947, 9.552, 13.006], [0.096, 8.623, 8.102], [5.405, 4.219, 6.465], [4.559, 5.29, 10.113], [1.073, 3.748, 7.655], [0.381, 2.865, 8.81], [3.674, 9.359, 5.621], [9.226, 4.003, 11.243], [3.021, 3.514, 5.792], [6.336, 7.195, 10.615], [0.8, 4.905, 5.331], [2.477, 1.842, 13.491], [2.222, 4.675, 17.195], [3.763, 3.202, 15.545], [0.868, 6.426, 5.899], [2.769, 2.63, 12.088], [1.425, 3.586, 6.08], [3.498, 0.993, 8.422], [4.831, 1.484, 5.725], [4.603, 10.494, 7.792], [8.645, 2.633, 11.86], [6.742, 6.724, 6.708], [9.913, 8.779, 6.64], [4.023, 2.496, 8.024], [3.59, 1.148, 10.032], [2.096, 5.943, 12.25], [6.556, 1.2, 12.506], [8.072, 5.05, 10.788], [6.857, 8.356, 6.952], [3.589, 3.998, 10.095], [2.46, 8.532, 11.876], [9.887, 3.693, 9.781], [5.563, 4.999, 11.375], [1.055, 6.288, 7.518], [2.377, 7.072, 11.161], [6.896, 5.925, 11.447], [1.317, 7.613, 8.408], [2.215, 8.571, 15.636], [0.813, 2.128, 5.677], [2.701, 9.54, 16.876], [2.126, 0.716, 7.569], [8.932, 10.571, 12.486], [1.231, 2.724, 14.047], [6.137, 9.443, 5.956], [8.386, 1.732, 14.413], [1.284, 7.272, 9.979], [5.781, 10.346, 12.15], [10.075, 4.738, 12.475], [3.717, 6.644, 10.379], [5.452, 5.758, 7.079], [8.16, 1.442, 12.849], [3.242, 7.932, 6.287], [4.287, 6.706, 6.472], [5.986, 9.869, 10.625], [4.372, 2.923, 6.481], [5.309, 5.519, 8.685], [2.938, 2.589, 10.5], [7.546, 6.569, 12.795], [0.69, 2.0, 18.584], [9.099, 5.882, 14.162], [2.341, 3.322, 20.661], [4.091, 4.736, 21.147], [5.699, 8.877, 15.174], [0.469, 5.681, 16.964], [4.091, 9.983, 21.16], [5.845, 5.848, 20.867], [5.798, 8.082, 18.687], [9.34, 3.318, 20.665], [0.591, 4.733, 21.147], [2.217, 8.462, 18.609], [5.181, 7.113, 16.062], [2.34, 0.596, 20.864], [9.328, 8.316, 18.641], [4.09, 8.609, 22.632], [2.293, 3.085, 18.519], [7.587, 3.36, 22.62], [4.255, 0.488, 17.374], [7.546, 3.956, 18.928], [9.342, 2.067, 22.249], [2.34, 8.57, 20.677], [4.087, 3.364, 22.618], [0.592, 9.982, 21.16], [4.82, 0.052, 15.429], [7.656, 9.384, 15.382], [0.794, 8.978, 15.14], [3.943, 5.794, 16.955], [3.011, 2.196, 16.623], [7.593, 4.734, 21.15], [0.59, 6.168, 22.678], [7.576, 7.275, 18.597], [4.091, 0.925, 22.677], [5.838, 3.324, 20.663], [5.838, 8.571, 20.677], [8.59, 1.901, 17.127], [3.999, 1.96, 18.883], [0.592, 0.924, 22.679], [0.594, 3.362, 22.618], [0.525, 7.19, 18.356], [2.341, 7.315, 22.256], [9.487, 7.918, 13.671], [7.596, 6.168, 22.681], [9.341, 0.591, 20.869], [5.843, 0.596, 20.867], [2.284, 7.108, 16.393], [3.86, 2.181, 14.278], [4.23, 4.597, 18.899], [0.452, 4.573, 18.99], [9.342, 5.846, 20.863], [9.339, 8.567, 20.676], [4.091, 6.169, 22.676], [5.692, 3.204, 18.521], [7.59, 9.981, 21.162], [5.841, 2.072, 22.248], [7.946, 4.496, 14.791], [9.532, 3.102, 18.561], [0.648, 9.575, 19.123], [6.071, 1.472, 17.519], [2.342, 2.072, 22.246], [4.028, 9.7, 19.046], [2.34, 5.848, 20.862], [5.87, 9.407, 17.24], [3.293, 8.654, 14.363], [7.649, 0.118, 17.125], [7.591, 0.922, 22.682], [9.342, 7.314, 22.256], [0.591, 8.609, 22.632], [5.843, 7.317, 22.258], [3.996, 7.138, 18.516], [7.586, 8.608, 22.634], [7.72, 9.892, 19.022], [6.375, 9.092, 13.072], [9.788, 4.058, 16.763], [9.513, 8.643, 15.449], [0.507, 5.517, 14.834], [9.422, 9.543, 17.097], [9.36, 6.855, 16.09], [4.952, 3.896, 16.498], [8.641, 3.049, 15.616], [1.987, 0.306, 13.357], [1.604, 4.596, 13.536], [8.308, 8.723, 12.394]]}, "run_times": ["melt and quench of 2 cells with the learned potential PET-MAD, 64 runs (155 atoms): 1,915 to 4,981 s each on 4 vCPUs (AMD EPYC, Intel Xeon).", "r²SCAN relaxation, 128 runs (155 atoms): 108 to 999 s each on 16 vCPUs (AMD EPYC, Intel Xeon).", "HSE06 single point, 4 runs (155 atoms): 549 to 798 s each on 16 vCPUs (AMD EPYC, Intel Xeon)."]}